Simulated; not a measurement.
{"material": "amorphous Al₃₉Y₂₆Si₁₈Ba₁₇ oxynitride with 41% N", "family": "silicate glasses and oxynitrides", "design": {"base": "Al", "second": "Si", "second_percent": 18, "third": "Y", "third_percent": 26, "fourth": "Ba", "fourth_percent": 17, "nitrogen": 41}, "nominal_atomic_percent": {"Al": 17.34, "Ba": 7.56, "N": 22.77, "O": 32.77, "Si": 8.0, "Y": 11.56}, "method": "One cell of this glass, which learned potentials quenched from the melt and DFT then relaxed. One cell's values scatter about the glass's. Springs kept the hot anions from pairing. So fast a quench leaves more disorder than a real glass has, and the composition may really crystallise or unmix. VASP then calculated the cells in r²SCAN+rVV10 at one k-point, without spin. A cell counts as relaxed if no force is over 0.15 eV/Å. A learned potential proposes how the ions follow a strain or a field, and directions in which it slides are pinned. That can leave one cell's modulus a fifth too high. The moduli are Voigt's averages, an upper bound. Neighbours are counted within 1.32 times the cation's usual distance to its three nearest anions, and their means are over the cations. The mean bond length averages each kind of bond's median. The formation energy is from the elements' crystals and molecules, whose runs had their own cutoff and k-meshes, with no correction. The electrons' responses are plain r²SCAN's. The spectrum is of independent electrons on a finer mesh, with the empty bands raised by HSE06's shift. Tauc's line is fitted where α is 30,000 to 200,000 per cm, and no gap is given where it ends well below the cells' lowest transitions. The index is at 633 nm, from ε∞ in a finite field, with that spectrum's dispersion.", "check_against_measurements": {"summary": "Against measurements on dense films and bulk glasses of oxides and oxynitrides, this method's mean error, and its root-mean-square error in a change, were: density 1% low and 5% (45 cases); Young's modulus 18% low and 21% (29 cases); index 1% high and 3% (34 cases); dielectric constant κ 3% low and 37% (76 cases); Tauc gap 13% low and 23% (31 cases, and 1 with no value). Over amorphous materials of all sorts, they were 1% high and 2% for 50 bond lengths, and 1% high and 13% for 53 coordination numbers. No formation energy or thermal conductivity was compared.", "properties": {"density": {"bar": "met", "least_change_taken_as_resolved": "12%"}, "Young's modulus": {"bar": "missed, with an error in a change of 21% (23% among films), against a bar of 11% and 64% for predicting no change", "least_change_taken_as_resolved": "26%"}, "refractive index": {"bar": "missed, with an error in a change of 4.1% among films, against a bar of 3.5% and 19% for predicting no change", "least_change_taken_as_resolved": "7%"}, "dielectric constant κ": {"bar": "missed, with an error in a change of 37% (45% among films), against a bar of 15% and 90% for predicting no change", "least_change_taken_as_resolved": "45%"}, "Tauc gap": {"bar": "missed, with an error in a change of 23%, against a bar of 9% and 39% for predicting no change", "least_change_taken_as_resolved": "26%"}, "mean bond length": {"bar": "missed, with an error in a change of 2.7% among films, against a bar of 2% and 22% for predicting no change", "least_change_taken_as_resolved": "4%"}, "mean coordination number": {"bar": "missed, with an error in a change of 13% (15% among films), against a bar of 10% and 69% for predicting no change", "least_change_taken_as_resolved": "17%"}}}, "atoms_in_the_cell": {"Al": 17, "Ba": 7, "N": 23, "O": 32, "Si": 8, "Y": 12}, "density_g_per_cm3": 4.277, "youngs_modulus_gpa": 112.593, "mean_coordination": 5.25, "mean_bond_length_angstrom": 2.251, "formation_energy_ev_per_atom": -2.532, "static_dielectric_constant": 14.11, "refractive_index": 1.979, "tauc_gap_ev": 3.946, "bulk_modulus_gpa": 92.56, "shear_modulus_gpa": 43.396, "electronic_dielectric_constant": 3.775, "hse06_gap_between_levels_at_gamma_ev": 3.387, "failures": [], "structure_from_the_learned_potential": {"cubic_cell_side_angstrom": 11.153, "positions_angstrom": {"Al": [[4.813, 1.646, 10.688], [1.301, 9.8, 2.356], [2.222, 11.12, 10.69], [10.124, 10.04, 6.743], [1.915, 2.462, 10.946], [4.142, 10.499, 8.353], [3.837, 5.4, 6.684], [6.6, 10.687, 0.645], [10.572, 0.185, 0.345], [6.844, 5.864, 1.771], [0.422, 8.519, 10.839], [2.333, 10.934, 5.523], [9.104, 5.778, 3.154], [2.841, 7.303, 2.727], [10.182, 5.183, 0.814], [3.506, 8.774, 0.059], [1.408, 4.221, 2.508]], "Ba": [[7.578, 2.673, 2.106], [10.815, 1.067, 4.056], [0.585, 5.5, 9.047], [6.977, 5.025, 9.523], [9.104, 3.05, 6.542], [0.626, 5.999, 5.268], [3.868, 1.181, 2.757]], "N": [[4.641, 4.088, 7.782], [9.662, 7.579, 2.956], [10.103, 9.686, 10.794], [8.453, 8.019, 9.071], [1.204, 8.019, 2.932], [2.763, 6.831, 7.288], [3.617, 8.604, 9.336], [3.055, 4.377, 5.387], [3.199, 1.297, 0.307], [6.956, 1.234, 6.545], [8.492, 5.224, 1.462], [11.051, 5.31, 2.554], [1.646, 2.775, 3.529], [3.747, 7.352, 1.159], [5.088, 9.69, 0.39], [2.882, 1.545, 5.819], [3.244, 5.612, 9.704], [6.955, 6.72, 3.427], [7.571, 7.85, 6.216], [0.668, 10.72, 6.485], [10.889, 6.971, 0.518], [1.84, 9.576, 0.481], [6.262, 1.285, 0.539]], "O": [[10.185, 8.221, 6.85], [2.312, 3.091, 9.257], [0.773, 1.061, 10.67], [4.649, 3.474, 10.426], [2.694, 5.479, 2.76], [4.87, 0.959, 8.97], [5.147, 6.264, 5.837], [1.718, 3.904, 0.761], [5.793, 9.859, 7.992], [8.129, 2.695, 9.196], [2.139, 10.62, 3.744], [6.464, 10.232, 4.725], [0.68, 3.081, 6.136], [7.48, 9.637, 1.904], [2.429, 10.959, 8.903], [0.684, 7.968, 9.242], [3.501, 10.0, 6.598], [6.676, 7.112, 0.479], [9.253, 10.584, 8.249], [5.354, 6.854, 8.47], [7.597, 10.201, 10.269], [11.067, 10.892, 1.988], [10.095, 4.055, 10.6], [5.525, 4.704, 1.843], [10.596, 2.376, 8.676], [6.051, 3.804, 4.849], [4.1, 7.763, 3.881], [8.951, 10.513, 5.496], [8.129, 1.271, 4.102], [9.148, 4.919, 4.674], [8.819, 5.817, 7.449], [9.464, 1.541, 0.036]], "Si": [[11.144, 7.07, 2.253], [7.497, 0.303, 5.253], [2.095, 2.985, 5.165], [3.728, 4.042, 9.162], [9.594, 2.606, 9.941], [8.73, 7.5, 7.43], [3.707, 6.976, 8.749], [8.991, 9.569, 9.516]], "Y": [[3.688, 5.194, 0.698], [5.507, 8.374, 2.204], [6.071, 8.508, 9.734], [7.265, 5.711, 5.572], [5.314, 8.497, 6.112], [1.274, 1.513, 7.782], [7.05, 0.666, 8.655], [4.664, 5.272, 3.934], [8.178, 8.722, 4.21], [1.756, 8.91, 7.747], [8.734, 8.057, 0.881], [5.006, 2.512, 6.276]]}}, "structure_relaxed_by_dft": {"cubic_cell_side_angstrom": 11.124, "positions_angstrom": {"Al": [[4.812, 1.659, 10.657], [1.293, 9.77, 2.354], [2.224, 11.1, 10.673], [10.092, 10.01, 6.726], [1.917, 2.469, 10.914], [4.125, 10.473, 8.332], [3.823, 5.381, 6.651], [6.598, 10.658, 0.654], [10.547, 0.191, 0.347], [6.804, 5.836, 1.736], [0.429, 8.493, 10.812], [2.321, 10.899, 5.506], [8.997, 5.802, 3.142], [2.842, 7.285, 2.754], [10.17, 5.174, 0.82], [3.496, 8.752, 0.075], [1.392, 4.218, 2.498]], "Ba": [[7.592, 2.667, 2.084], [10.77, 1.064, 4.05], [0.603, 5.461, 9.006], [7.01, 5.055, 9.525], [9.068, 3.023, 6.519], [0.499, 5.95, 5.276], [3.89, 1.172, 2.753]], "N": [[4.657, 4.091, 7.751], [9.641, 7.573, 2.959], [10.092, 9.662, 10.762], [8.433, 7.981, 9.061], [1.204, 7.997, 2.937], [2.772, 6.823, 7.254], [3.62, 8.586, 9.324], [3.06, 4.345, 5.369], [3.205, 1.307, 0.311], [6.932, 1.219, 6.529], [8.464, 5.244, 1.417], [11.006, 5.292, 2.559], [1.651, 2.763, 3.505], [3.737, 7.337, 1.177], [5.062, 9.687, 0.411], [2.855, 1.536, 5.807], [3.251, 5.607, 9.667], [6.967, 6.67, 3.397], [7.551, 7.819, 6.213], [0.66, 10.682, 6.454], [10.871, 6.954, 0.524], [1.836, 9.554, 0.491], [6.268, 1.285, 0.524]], "O": [[10.16, 8.194, 6.836], [2.325, 3.089, 9.223], [0.775, 1.067, 10.647], [4.662, 3.479, 10.405], [2.68, 5.465, 2.769], [4.845, 0.967, 8.942], [5.128, 6.238, 5.801], [1.685, 3.914, 0.743], [5.779, 9.839, 7.983], [8.1, 2.699, 9.155], [2.147, 10.592, 3.727], [6.43, 10.189, 4.705], [0.668, 3.085, 6.116], [7.468, 9.6, 1.902], [2.42, 10.928, 8.89], [0.695, 7.932, 9.221], [3.499, 9.987, 6.584], [6.627, 7.092, 0.458], [9.215, 10.548, 8.223], [5.357, 6.856, 8.414], [7.578, 10.16, 10.255], [11.033, 10.864, 1.991], [10.05, 4.065, 10.564], [5.498, 4.67, 1.828], [10.579, 2.388, 8.65], [6.043, 3.767, 4.83], [4.107, 7.782, 3.888], [8.923, 10.49, 5.483], [8.09, 1.252, 4.068], [9.103, 4.915, 4.649], [8.823, 5.782, 7.44], [9.435, 1.543, 0.027]], "Si": [[11.116, 7.043, 2.262], [7.464, 0.292, 5.231], [2.084, 2.974, 5.146], [3.749, 4.04, 9.135], [9.563, 2.614, 9.907], [8.711, 7.47, 7.422], [3.709, 6.968, 8.716], [8.972, 9.537, 9.5]], "Y": [[3.667, 5.201, 0.695], [5.499, 8.371, 2.218], [6.053, 8.481, 9.715], [7.236, 5.675, 5.58], [5.289, 8.464, 6.11], [1.273, 1.511, 7.764], [7.025, 0.648, 8.637], [4.663, 5.228, 3.915], [8.163, 8.702, 4.197], [1.75, 8.869, 7.712], [8.706, 8.015, 0.872], [4.978, 2.489, 6.267]]}}, "run_times": ["melt and quench on the learned potential PET-MAD-S 1.6 (with VASP's single points, to correct its pressure), 6 runs (97 to 101 atoms): 7,161 to 7,559 s each on 4 vCPUs (AMD EPYC).", "r²SCAN+rVV10 relaxation in VASP, 6 runs (97 to 101 atoms): 418 to 1,149 s each on 16 vCPUs (AMD EPYC, Intel Xeon).", "r²SCAN response to a field in VASP, 4 runs (97 to 101 atoms): 863 to 2,120 s each on 16 vCPUs (AMD EPYC, Intel Xeon).", "r²SCAN+rVV10 force constants in VASP, 4 runs (97 to 101 atoms): 464 to 903 s each on 16 vCPUs (AMD EPYC, Intel Xeon).", "r²SCAN+rVV10 elastic constants in VASP, 6 runs (97 to 101 atoms): 671 to 1,448 s each on 16 vCPUs (AMD EPYC, Intel Xeon).", "HSE06 levels in VASP, 4 runs (97 to 101 atoms): 182 to 293 s each on 16 vCPUs (AMD EPYC, Intel Xeon).", "r²SCAN optical spectrum in VASP, 4 runs (97 to 101 atoms): 459 to 788 s each on 16 vCPUs (AMD EPYC, Intel Xeon)."]}